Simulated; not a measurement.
{"material": "amorphous SiO₂/largely crystalline HfO₂ with an oxide layer of 75% Cs and 25% Mg", "family": "dipole layers between amorphous silica and largely crystalline hafnia", "design": {"dopant": "Cs", "codopant": "Mg", "share": 25}, "added_cations_1e14_per_cm2": {"Cs": 5.44, "Mg": 1.81}, "method": "Learned potentials made this structure. NEP89 quenched the two films, and PET-MAD relaxed them, and then, with every mass set to 25 u, melted the middle of the stack at 5000 K, held it at 3200 K for 4.5 ps, cooled it to 1400 K in 9 ps and then to 100 K, and relaxed it. r²SCAN at 500 eV (PAW, Γ point, dipole correction) then relaxed it for up to 12 steps, towards 0.12 eV/Å. Atoms tagged 0 stayed where the potentials put them, and those tagged 2 moved as one body. The undoped stacks' and crystalline oxides' values were calculated beforehand in the DFT code, with the same PAW files. A threshold shift is the vacuum step of a blank, which is the same stack with a layer of HfO₂, less this stack's.", "check_against_measurements": "This method missed its check: for six elements, differences between mean shifts were 0.32 V off, where 0.25 was allowed and predicting no change gives 0.44. That supports a large change's direction, and not its size. The other quantities are unchecked. No measured shift was compared for Cs.", "limits": "There is no silicon channel, gate metal or fixed charge, and the layer was put at the interface by hand. The potentials have no explicit long-range electrostatics. PET-MAD's energies favour large dipoles more than r²SCAN's do, so it probably exaggerates differences between layers. The slab's free faces can set its gap. The melt's height is fixed by an assumed volume for each oxide, which the added thickness mostly repeats.", "note": "This is one small glass. Its step scatters from glass to glass by 0.6 to 1.2 V, depending on the layer, so only the mean of many is a prediction. A state's shares are as the DFT code divides it among the atoms, and another division would give other shares.", "zero_of_the_shifts": "The blank only adds HfO₂ to HfO₂, which should shift nothing, yet its vacuum step lies 0.26 ± 0.05 V from that of the stack with no layer, for an unknown cause. So the zero of these shifts is unsure by about that much, and those from the blank were mostly more negative than the measured ones.", "threshold_shift_of_all_cells_V": {"mean": -1.752, "standard_error": 0.116, "cells": 122, "mean_from_the_stack_with_no_layer": -1.481}, "r2SCAN": {"vacuum_step_hafnia_less_silica_eV": -0.46, "slab_gap_eV": 3.277, "highest_filled_state_shares": {"O": 0.92, "Si": 0.05, "Hf": 0.0, "Cs": 0.03, "Mg": 0.0}, "lowest_empty_state_shares": {"O": 0.49, "Si": 0.05, "Hf": 0.32, "Cs": 0.13, "Mg": 0.0}, "threshold_shift_V": -1.064, "largest_force_left_eV_per_angstrom": 0.038, "dopants": {"Cs": {"effective_coordination_number": 4.91, "oxygen_bond_angstrom": 2.994, "share_of_its_oxygens_on_Si": 0.7, "share_of_its_oxygens_on_Hf": 0.57}, "Mg": {"effective_coordination_number": 4.65, "oxygen_bond_angstrom": 2.07, "share_of_its_oxygens_on_Si": 0.2, "share_of_its_oxygens_on_Hf": 0.9}}, "Si_O_Si_bridges": 43, "oxygens_on_one_Si": 10, "O_O_bonds": 0}, "structure_from_the_learned_potentials": {"cell_angstrom": [10.5, 10.5, 30.0], "elements": "O Si Si O O O Si O O O O Si O Si Si O Si Si O O O Si Si O O O O O O O O O Si O O O Si Si O O O Si O O O O Si O Si O Si O O O O Si O O Si Si O O Si Si O O Si O Si O O O Hf O O Hf O O Hf O O O Hf Hf Hf O O Hf O O Hf O O Hf O O O Hf O O O O O O Hf Hf O O O O O O O O O O O Hf Hf O O O O O O Hf Hf O O Hf O O Hf Hf Hf O O O O Hf O Hf Hf Hf O Cs Cs O Mg Cs Cs Mg O O Cs Cs O", "tags": "1101111001111010111110111011011110010100000000110000011001111100100100001221221122211221221112221111111221112112122212211121221222112222211112211111111111111", "positions_angstrom": [[1.455, 2.469, 9.785], [2.109, 8.408, 9.512], [0.545, 3.571, 8.984], [0.421, 2.809, 12.103], [10.333, 4.525, 10.136], [8.155, 2.482, 12.1], [4.791, 2.18, 11.888], [4.433, 6.752, 5.397], [5.133, 9.379, 5.893], [7.27, 10.182, 10.045], [4.876, 5.494, 9.655], [9.489, 5.654, 10.972], [9.823, 0.756, 13.202], [8.955, 9.348, 7.033], [1.359, 10.128, 16.326], [5.259, 4.156, 5.452], [1.015, 7.671, 12.089], [6.432, 10.101, 17.844], [1.584, 9.239, 19.372], [5.291, 1.559, 10.435], [8.298, 5.017, 11.971], [8.358, 6.497, 8.287], [0.797, 10.466, 13.284], [5.802, 3.538, 12.152], [3.242, 2.772, 11.689], [4.256, 7.725, 7.834], [8.81, 6.593, 9.842], [10.307, 6.5, 12.079], [6.817, 6.023, 8.21], [4.893, 1.204, 13.099], [0.457, 8.91, 13.073], [2.769, 10.292, 17.101], [6.214, 0.815, 9.345], [9.848, 2.943, 8.009], [9.446, 10.3, 8.247], [1.392, 0.253, 14.774], [4.066, 5.213, 5.831], [1.777, 2.144, 11.365], [5.896, 3.523, 7.863], [5.955, 1.586, 5.937], [10.474, 4.151, 5.72], [6.244, 3.152, 6.317], [1.408, 8.662, 8.07], [2.59, 8.597, 5.829], [10.284, 9.016, 6.108], [8.441, 7.936, 7.607], [7.307, 3.782, 11.569], [9.614, 1.028, 10.556], [6.064, 0.06, 6.551], [7.864, 3.404, 6.13], [1.165, 8.214, 6.537], [2.559, 4.74, 5.383], [1.379, 4.453, 7.886], [7.551, 1.652, 8.827], [1.696, 0.652, 12.079], [1.242, 4.994, 6.334], [0.971, 6.608, 6.366], [2.606, 6.776, 9.487], [9.619, 1.811, 11.974], [8.595, 0.52, 9.404], [1.935, 1.294, 19.072], [7.12, 4.046, 9.999], [9.262, 3.897, 6.795], [3.867, 6.323, 8.624], [3.206, 9.425, 9.943], [5.434, 0.229, 8.051], [4.122, 8.143, 6.236], [0.887, 8.286, 10.603], [6.134, 4.733, 8.924], [9.126, 5.378, 7.437], [7.634, 10.082, 6.394], [3.843, 5.244, 7.43], [2.06, 2.676, 20.515], [5.504, 7.533, 22.8], [5.503, 10.256, 22.607], [9.033, 2.089, 17.187], [9.004, 7.532, 22.799], [7.256, 5.047, 24.562], [0.381, 4.952, 18.764], [6.746, 6.088, 16.667], [9.006, 10.256, 22.607], [0.253, 2.606, 24.612], [9.004, 3.754, 24.188], [2.156, 7.748, 20.558], [5.351, 7.43, 17.198], [3.753, 5.047, 24.562], [9.002, 2.282, 22.799], [3.457, 10.384, 19.251], [3.753, 7.855, 24.614], [7.254, 2.605, 24.617], [8.912, 2.9, 20.727], [9.35, 9.317, 19.671], [0.223, 1.412, 21.004], [9.005, 9.003, 24.19], [0.254, 7.855, 24.613], [0.255, 10.298, 24.564], [1.039, 8.553, 16.325], [9.029, 7.519, 20.253], [5.274, 3.706, 18.734], [4.064, 8.36, 18.603], [7.207, 7.053, 20.967], [7.22, 1.929, 21.002], [5.263, 0.521, 18.522], [0.253, 5.048, 24.562], [2.005, 3.753, 24.188], [3.804, 5.022, 19.388], [3.809, 6.521, 20.901], [7.477, 3.22, 16.808], [7.254, 10.296, 24.564], [2.016, 6.436, 18.914], [6.664, 8.819, 18.9], [9.006, 5.007, 22.604], [0.294, 3.925, 20.442], [2.005, 10.256, 22.607], [5.505, 5.007, 22.606], [5.505, 2.282, 22.801], [8.177, 4.318, 19.559], [5.505, 3.754, 24.189], [7.254, 6.418, 23.088], [5.9, 9.264, 16.506], [3.711, 1.274, 20.852], [0.312, 6.957, 21.006], [2.005, 2.281, 22.799], [5.511, 6.262, 18.966], [3.754, 2.606, 24.615], [3.754, 1.167, 23.09], [6.902, 4.648, 18.082], [7.255, 7.855, 24.616], [2.003, 5.007, 22.605], [2.004, 9.003, 24.189], [2.243, 3.915, 18.755], [9.524, 6.482, 18.645], [0.253, 6.417, 23.087], [5.505, 9.003, 24.19], [0.253, 1.167, 23.089], [2.004, 7.533, 22.797], [3.754, 10.297, 24.565], [9.235, 1.782, 19.06], [3.796, 9.066, 20.881], [0.147, 0.242, 19.309], [3.735, 3.784, 20.87], [7.253, 1.167, 23.09], [3.754, 6.418, 23.088], [5.407, 7.878, 20.342], [2.322, 7.054, 12.701], [4.37, 5.596, 13.805], [4.219, 2.125, 16.144], [0.105, 0.483, 17.102], [2.456, 7.841, 17.437], [7.097, 0.114, 14.151], [8.863, 8.105, 16.294], [5.35, 2.495, 20.625], [10.241, 3.763, 17.28], [7.702, 0.438, 17.268], [4.966, 8.626, 11.602], [0.58, 5.298, 14.647], [3.753, 6.747, 16.398]]}, "structure_after_r2SCAN": {"cell_angstrom": [10.5, 10.5, 30.0], "elements": "O Si Si O O O Si O O O O Si O Si Si O Si Si O O O Si Si O O O O O O O O O Si O O O Si Si O O O Si O O O O Si O Si O Si O O O O Si O O Si Si O O Si Si O O Si O Si O O O Hf O O Hf O O Hf O O O Hf Hf Hf O O Hf O O Hf O O Hf O O O Hf O O O O O O Hf Hf O O O O O O O O O O O Hf Hf O O O O O O Hf Hf O O Hf O O Hf Hf Hf O O O O Hf O Hf Hf Hf O Cs Cs O Mg Cs Cs Mg O O Cs Cs O", "tags": "1101111001111010111110111011011110010100000000110000011001111100100100001221221122211221221112221111111221112112122212211121221222112222211112211111111111111", "positions_angstrom": [[1.464, 2.45, 9.736], [2.084, 8.367, 9.508], [0.545, 3.571, 8.984], [0.475, 2.788, 12.06], [10.322, 4.492, 10.141], [8.208, 2.475, 12.081], [4.802, 2.142, 11.878], [4.433, 6.752, 5.397], [5.133, 9.379, 5.893], [7.277, 10.096, 10.037], [4.87, 5.48, 9.653], [9.467, 5.62, 10.961], [9.921, 0.824, 13.277], [8.955, 9.348, 7.033], [1.525, 9.573, 16.005], [5.259, 4.156, 5.452], [0.909, 7.666, 12.026], [6.609, 9.513, 17.494], [1.749, 8.647, 19.02], [5.282, 1.449, 10.458], [8.269, 5.006, 11.95], [8.358, 6.497, 8.287], [0.807, 10.39, 13.167], [5.832, 3.461, 12.094], [3.258, 2.736, 11.643], [4.256, 7.725, 7.834], [8.814, 6.58, 9.838], [10.303, 6.426, 12.076], [6.817, 6.023, 8.21], [4.861, 1.213, 13.127], [0.236, 8.916, 12.896], [2.937, 9.647, 16.779], [6.226, 0.738, 9.368], [9.848, 2.943, 8.009], [9.446, 10.3, 8.247], [1.614, -0.082, 14.562], [4.066, 5.213, 5.831], [1.799, 2.104, 11.302], [5.896, 3.523, 7.863], [5.955, 1.586, 5.937], [10.474, 4.151, 5.72], [6.244, 3.152, 6.317], [1.408, 8.662, 8.07], [2.59, 8.597, 5.829], [10.284, 9.016, 6.108], [8.441, 7.936, 7.607], [7.332, 3.742, 11.536], [9.62, 0.938, 10.61], [6.064, 0.06, 6.551], [7.864, 3.404, 6.13], [1.165, 8.214, 6.537], [2.559, 4.74, 5.383], [1.379, 4.453, 7.886], [7.556, 1.618, 8.9], [1.695, 0.594, 11.966], [1.242, 4.994, 6.334], [0.971, 6.608, 6.366], [2.586, 6.744, 9.467], [9.666, 1.8, 11.986], [8.6, 0.464, 9.442], [2.106, 0.701, 18.704], [7.137, 4.032, 9.972], [9.262, 3.897, 6.795], [3.867, 6.323, 8.624], [3.162, 9.389, 9.964], [5.434, 0.229, 8.051], [4.122, 8.143, 6.236], [0.805, 8.219, 10.517], [6.134, 4.733, 8.924], [9.126, 5.378, 7.437], [7.634, 10.082, 6.394], [3.843, 5.244, 7.43], [2.223, 2.08, 20.142], [5.673, 6.894, 22.412], [5.672, 9.617, 22.219], [9.245, 1.521, 16.827], [9.172, 6.893, 22.411], [7.424, 4.407, 24.174], [0.562, 4.388, 18.409], [6.911, 5.51, 16.298], [9.175, 9.616, 22.219], [0.422, 1.966, 24.224], [9.173, 3.114, 23.8], [2.324, 7.138, 20.18], [5.521, 6.846, 16.844], [3.922, 4.408, 24.174], [9.171, 1.642, 22.411], [3.629, 9.783, 18.909], [3.922, 7.216, 24.226], [7.422, 1.966, 24.229], [9.068, 2.334, 20.368], [9.521, 8.709, 19.335], [0.399, 0.803, 20.635], [9.174, 8.363, 23.802], [0.423, 7.215, 24.225], [0.424, 9.658, 24.176], [1.214, 8.004, 15.874], [9.196, 6.898, 19.862], [5.449, 3.119, 18.338], [4.236, 7.754, 18.261], [7.377, 6.432, 20.584], [7.391, 1.334, 20.61], [5.42, -0.078, 18.15], [0.422, 4.408, 24.174], [2.173, 3.113, 23.8], [3.989, 4.416, 19.022], [3.972, 5.908, 20.518], [7.68, 2.63, 16.454], [7.422, 9.656, 24.176], [2.186, 5.857, 18.511], [6.826, 8.224, 18.54], [9.174, 4.367, 22.216], [0.467, 3.317, 20.054], [2.174, 9.616, 22.219], [5.673, 4.368, 22.218], [5.673, 1.642, 22.413], [8.341, 3.764, 19.205], [5.673, 3.114, 23.801], [7.422, 5.778, 22.7], [6.097, 8.673, 16.142], [3.884, 0.665, 20.485], [0.48, 6.298, 20.599], [2.173, 1.642, 22.411], [5.686, 5.667, 18.591], [3.923, 1.966, 24.227], [3.922, 0.527, 22.702], [7.081, 4.067, 17.705], [7.423, 7.215, 24.228], [2.172, 4.367, 22.217], [2.173, 8.363, 23.801], [2.423, 3.328, 18.382], [9.685, 5.908, 18.224], [0.422, 5.778, 22.7], [5.674, 8.364, 23.802], [0.421, 0.527, 22.701], [2.172, 6.894, 22.409], [3.923, 9.657, 24.177], [9.433, 1.231, 18.696], [3.963, 8.453, 20.523], [0.296, -0.358, 18.966], [3.912, 3.173, 20.49], [7.422, 0.528, 22.702], [3.922, 5.778, 22.7], [5.582, 7.269, 19.99], [2.268, 7.191, 12.644], [4.52, 5.696, 13.26], [4.017, 1.78, 15.995], [0.263, -0.13, 16.784], [2.634, 7.341, 17.072], [7.166, 0.029, 14.06], [8.991, 7.569, 15.824], [5.522, 1.878, 20.246], [10.454, 3.186, 16.924], [7.893, -0.148, 16.96], [4.554, 9.018, 12.057], [1.067, 5.084, 14.524], [3.906, 6.215, 16.011]]}, "run_times": ["melt and quench of 2 cells with the learned potential PET-MAD, 64 runs (157 atoms): 2,923 to 5,324 s each on 4 vCPUs (AMD EPYC, Intel Xeon).", "r²SCAN relaxation, 126 runs (157 atoms): 111 to 1,093 s each on 16 vCPUs (AMD EPYC, Intel Xeon).", "HSE06 single point, 4 runs (157 atoms): 379 to 848 s each on 16 vCPUs (AMD EPYC, Intel Xeon)."]}